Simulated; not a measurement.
{"formula": "Na3CeBr6", "space_group": "C2", "property": "refractive index and optical absorption", "method": {"name": "r²SCAN+U by independent particles, moved to HSE06's gap, without excitons, local fields, phonons or spin–orbit coupling", "program": "dft", "known_error": "We have no test on magnets, and in our tests on 54 other crystals with direct gaps over 1.2 eV, it missed the refractive index measured below the gap by 3% on average."}, "notes": ["Spin–orbit coupling, which is left out, splits a partly filled f shell, and may change the gap and this spectrum markedly.", "The onsets share the error of HSE06's gap. We have no test on such magnets, and in our tests on 44 magnetic insulators of 3d metals HSE06 missed the measured gap by 0.7 eV on average.", "Coordinates of k are in the reciprocal axes of the conventional cell.", "The remaining notes are on the crystal's structure and ground state.", "In our tests on UO₂, CeO₂ and CeF₃, the gap in r²SCAN+U was about 1 to 3 eV too narrow (against the measured gaps in Chen and Kaltsoyannis, J. Phys. Chem. C 126, 11426, 2022; Lukens et al., Chemical Science, 2023; and Itoh et al., Journal of Luminescence, 2009).", "r²SCAN+U can choose the wrong magnetic order, or give one to a crystal that really has none."], "caution": "Some of these results are doubtful; see the notes after them.", "values": {"refractive_index_at_long_wavelengths": 1.62, "electronic_permittivity": 2.63, "refractive_index_at_589_nm": 1.64, "refractive_index_at_589_nm_by_polarisation": {"nearly perpendicular to the ab plane": 1.63, "at 5° from a": 1.64, "along b": 1.65}, "birefringence_at_long_wavelengths": 0.016, "birefringence_at_589_nm": 0.017, "abbe_number": 50, "onset_of_direct_absorption_at_1_per_μm_eV": 6.22, "onset_above_band_gap_eV": 1.37, "onset_of_direct_absorption_at_10_per_μm_eV": 7.24, "direct_absorption_at_589_nm_per_μm": 0, "efficiency_of_an_ideal_solar_cell_0.5_μm_thick_by_direct_absorption_percent": 0.0}, "structure": {"cell": {"a": 7.451, "b": 12.82, "c": 7.299, "beta": 110.41}, "sites": [["Na", "2a", 0, 0, 0], ["Na", "2a", 0, 0.3315, 0], ["Na", "2b", 0, 0.8365, 0.5], ["Ce", "2a", 0, 0.6621, 0], ["Br", "4c", 0.2347, 0.8276, 0.2427], ["Br", "4c", 0.2438, 0.6703, 0.7616], ["Br", "4c", 0.2488, 0.4973, 0.2344]], "relaxed_in": "r²SCAN+U (U = 1 eV on Ce)", "starting_structure": "a calculated one, made by putting other elements into a structure from the Materials Project or the Crystallography Open Database and relaxing it with the learned potential PET-OMat"}, "ground_state": {"method": "r²SCAN+U", "program": "dft", "energy_above_hull_meV_per_atom": 18, "magnetic_order": "ferromagnetic", "kind_of_order_is_decided_in_this_method": false}, "notes_on_the_results": {"notes": ["Every transition is moved up by 2.69 eV, which makes the least direct gap 4.85 eV, as in HSE06. That is also its band gap, to within 0.02 eV.", "The transition across r²SCAN+U's least direct gap, at the zone-boundary point k = (0, 1, 0.5), is forbidden or nearly so: its Kane energy 2|p|²/m is under 0.01 eV. No transition at that point up to 3.0 eV higher has a mean Kane energy of 1 eV.", "Direct absorption that is under 1 per μm, but can still matter in a thick piece, begins at the least direct gap of 4.85 eV.", "Some polarisation reaches 1 per μm at 6.19 eV, and at 6.28 eV all of them do, a spread of 0.09 eV. The first polarisation lies along b and the last along c, 90° apart.", "Up to 12 eV, the mean ε₂, smoothed by 0.1 eV, has 5 peaks, of which the lowest in energy and the most prominent are 0.36 at 6.5 eV, 4.1 at 8.4 eV, 4.3 at 10.2 eV and 3.6 at 11.6 eV.", "The shift exceeds the gap that it corrects, so the strength of the absorption near the edge is uncertain. Where that absorption is strong, the index is uncertain too, even at long wavelengths. In a magnet one shift for all transitions is crude, and those within an ion's own shell, which colour many such crystals, are missing. r²SCAN+U misplaces the f levels of Ce, so the transitions from or to them are unreliable.", "The remaining notes are on the crystal's structure and ground state.", "The magnetic order is undecided, since the lowest states are too close to rank with confidence. The spins lie 7.3 Å or more apart and hardly couple, so they would be paramagnetic at all but the lowest temperatures."]}, "run_times": {"this_property": ["HSE06 single point with band energies (10 atoms, 3×3×3 k-mesh, bands at 8 k-points, spin-polarised): 4.1 min on 16 vCPUs (Intel Xeon).", "r²SCAN+U single point with independent-particle optics, 2 runs (10 atoms, 120 k-points, spin-polarised): 54 s (1 k-point for the optics, 32 empty bands) and 5.0 min (69 empty bands, k·p interpolation between the k-points) on 16 vCPUs (AMD EPYC).", "Together these used 2.7 vCPU-hours."]}}